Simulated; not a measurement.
{"series": "Ions by the loss of OEt from AlClₙ(OEt), in the gas", "what_changes": "the number of Cl ligands, n", "about": "These values are gathered from the members' own records, and the series may have further members that aren't given here. A pair of members is compared in the methods that have both. The methods disagree on it if two put it in opposite orders, each by more than any stated margin, and it's otherwise too close to tell if one is within that margin. Signs are counted likewise. A percentage is null where the mean size is within the margin. Agreement between methods doesn't show that they're right.", "quantities": [{"quantity": "the threshold at 0 K of dissociative attachment, with the electron on what is lost, in eV", "methods_and_checks": ["A threshold is the least energy that an electron has to bring for the parts at rest, with no barrier or resonance calculated, and a negative one means that the step gives out energy. Single points in PySCF, in a triple-zeta basis with diffuse functions (quadruple zeta for CCSD(T)), on ωB97X-D3(BJ) structures, with a shared spin–orbit shift and, unless the value is vertical, zero-point energy. A member may never have been made. Each ion has the lowest form that any start reached. Other isomers weren't searched for, and may lie lower. Thresholds of attachment aren't checked against measurements."], "members": [{"member": "e⁻ + Al(OEt) → Al + OEt⁻", "ωB97M-V": 3.49, "PBE0-D3(BJ)": 3.3, "r²SCAN-D4": 3.28, "B2GP-PLYP-D3(BJ)": 3.43, "CCSD(T)": 3.42}, {"member": "e⁻ + AlCl(OEt) → AlCl + OEt⁻", "ωB97M-V": 1.01, "PBE0-D3(BJ)": 1.27, "r²SCAN-D4": 1.41, "B2GP-PLYP-D3(BJ)": 1.27, "CCSD(T)": 1.19}, {"member": "e⁻ + AlCl2(OEt) → AlCl2 + OEt⁻", "ωB97M-V": 3.29, "PBE0-D3(BJ)": 3.06, "r²SCAN-D4": 3.03, "B2GP-PLYP-D3(BJ)": 3.25, "CCSD(T)": 3.28}], "agreement": {"margin": 0.05, "all methods": {"on_each_member's_sign": {"agree": 3, "disagree": 0}, "on_each_pair's_order": {"agree": 3, "disagree": 0}}, "PBE0-D3(BJ) against ωB97M-V": {"on_each_member's_sign": {"agree": 3, "disagree": 0}, "on_each_pair's_order": {"agree": 3, "disagree": 0}, "mean_difference": -0.0533, "mean_absolute_difference_as_percent_of_the_mean_size": 8.7, "mean_absolute_difference_in_changes_between_members_as_percent_of_their_mean_size": 19.8}, "r²SCAN-D4 against ωB97M-V": {"on_each_member's_sign": {"agree": 3, "disagree": 0}, "on_each_pair's_order": {"agree": 3, "disagree": 0}, "mean_difference": -0.0233, "mean_absolute_difference_as_percent_of_the_mean_size": 11.2, "mean_absolute_difference_in_changes_between_members_as_percent_of_their_mean_size": 26.6}, "B2GP-PLYP-D3(BJ) against ωB97M-V": {"on_each_member's_sign": {"agree": 3, "disagree": 0}, "on_each_pair's_order": {"agree": 3, "disagree": 0}, "mean_difference": 0.0533, "mean_absolute_difference_as_percent_of_the_mean_size": 4.6, "mean_absolute_difference_in_changes_between_members_as_percent_of_their_mean_size": 12.9}, "CCSD(T) against ωB97M-V": {"on_each_member's_sign": {"agree": 3, "disagree": 0}, "on_each_pair's_order": {"agree": 3, "disagree": 0}, "mean_difference": 0.0333, "mean_absolute_difference_as_percent_of_the_mean_size": 3.3, "mean_absolute_difference_in_changes_between_members_as_percent_of_their_mean_size": 10.1}}}, {"quantity": "the threshold at 0 K of dissociative ionisation, in eV", "methods_and_checks": ["A threshold is the least energy that an electron has to bring for the parts at rest, with no barrier or resonance calculated, and a negative one means that the step gives out energy. Single points in PySCF, in a triple-zeta basis with diffuse functions (quadruple zeta for CCSD(T)), on ωB97X-D3(BJ) structures, with a shared spin–orbit shift and, unless the value is vertical, zero-point energy. A member may never have been made. Each ion has the lowest form that any start reached. Other isomers weren't searched for, and may lie lower. The check that follows covers only the members that are marked as within it. On 16 measured thresholds of dissociative ionisation (of halomethanes, three hydrides and three carbonyls), ωB97M-V is off by a mean of 0.25 eV (2.1%), which passes the limit of 3% that was set beforehand, as do its trends."], "members": [{"member": "e⁻ + Al(OEt) → Al⁺ + OEt + 2 e⁻", "note": "OEt keeps 1 imaginary mode, of up to 64i cm⁻¹, which pushing the atoms that way didn't remove.", "ωB97M-V": 10.7, "PBE0-D3(BJ)": 10.85, "r²SCAN-D4": 10.93, "B2GP-PLYP-D3(BJ)": 10.92, "CCSD(T)": 11.04}, {"member": "e⁻ + AlCl(OEt) → AlCl⁺ + OEt + 2 e⁻", "note": "OEt keeps 1 imaginary mode, of up to 64i cm⁻¹, which pushing the atoms that way didn't remove.", "ωB97M-V": 11.84, "PBE0-D3(BJ)": 11.86, "r²SCAN-D4": 11.88, "B2GP-PLYP-D3(BJ)": 12.01, "CCSD(T)": 12.09}, {"member": "e⁻ + AlCl2(OEt) → AlCl2⁺ + OEt + 2 e⁻", "note": "OEt keeps 1 imaginary mode, of up to 64i cm⁻¹, which pushing the atoms that way didn't remove.", "ωB97M-V": 12.57, "PBE0-D3(BJ)": 12.46, "r²SCAN-D4": 12.48, "B2GP-PLYP-D3(BJ)": 12.67, "CCSD(T)": 12.75}], "agreement": {"margin": 0.05, "all methods": {"on_each_member's_sign": {"agree": 3, "disagree": 0}, "on_each_pair's_order": {"agree": 3, "disagree": 0}}, "PBE0-D3(BJ) against ωB97M-V": {"on_each_member's_sign": {"agree": 3, "disagree": 0}, "on_each_pair's_order": {"agree": 3, "disagree": 0}, "mean_difference": 0.02, "mean_absolute_difference_as_percent_of_the_mean_size": 0.8, "mean_absolute_difference_in_changes_between_members_as_percent_of_their_mean_size": 13.9}, "r²SCAN-D4 against ωB97M-V": {"on_each_member's_sign": {"agree": 3, "disagree": 0}, "on_each_pair's_order": {"agree": 3, "disagree": 0}, "mean_difference": 0.06, "mean_absolute_difference_as_percent_of_the_mean_size": 1.0, "mean_absolute_difference_in_changes_between_members_as_percent_of_their_mean_size": 17.1}, "B2GP-PLYP-D3(BJ) against ωB97M-V": {"on_each_member's_sign": {"agree": 3, "disagree": 0}, "on_each_pair's_order": {"agree": 3, "disagree": 0}, "mean_difference": 0.163, "mean_absolute_difference_as_percent_of_the_mean_size": 1.4, "mean_absolute_difference_in_changes_between_members_as_percent_of_their_mean_size": 6.4}, "CCSD(T) against ωB97M-V": {"on_each_member's_sign": {"agree": 3, "disagree": 0}, "on_each_pair's_order": {"agree": 3, "disagree": 0}, "mean_difference": 0.257, "mean_absolute_difference_as_percent_of_the_mean_size": 2.2, "mean_absolute_difference_in_changes_between_members_as_percent_of_their_mean_size": 8.6}}}, {"quantity": "the threshold at 0 K of dissociative attachment, with the electron on what remains, in eV", "methods_and_checks": ["A threshold is the least energy that an electron has to bring for the parts at rest, with no barrier or resonance calculated, and a negative one means that the step gives out energy. Single points in PySCF, in a triple-zeta basis with diffuse functions (quadruple zeta for CCSD(T)), on ωB97X-D3(BJ) structures, with a shared spin–orbit shift and, unless the value is vertical, zero-point energy. A member may never have been made. Each ion has the lowest form that any start reached. Other isomers weren't searched for, and may lie lower. Thresholds of attachment aren't checked against measurements."], "members": [{"member": "e⁻ + Al(OEt) → Al⁻ + OEt", "note": "OEt keeps 1 imaginary mode, of up to 64i cm⁻¹, which pushing the atoms that way didn't remove.", "ωB97M-V": 4.72, "PBE0-D3(BJ)": 4.26, "r²SCAN-D4": 4.19, "B2GP-PLYP-D3(BJ)": 4.73, "CCSD(T)": 4.64}, {"member": "e⁻ + AlCl(OEt) → AlCl⁻ + OEt", "note": "OEt keeps 1 imaginary mode, of up to 64i cm⁻¹, which pushing the atoms that way didn't remove.", "ωB97M-V": 2.55, "PBE0-D3(BJ)": 2.46, "r²SCAN-D4": 2.58, "B2GP-PLYP-D3(BJ)": 2.78, "CCSD(T)": 2.7}, {"member": "e⁻ + AlCl2(OEt) → AlCl2⁻ + OEt", "note": "OEt keeps 1 imaginary mode, of up to 64i cm⁻¹, which pushing the atoms that way didn't remove.", "ωB97M-V": 2.41, "PBE0-D3(BJ)": 2.29, "r²SCAN-D4": 2.43, "B2GP-PLYP-D3(BJ)": 2.61, "CCSD(T)": 2.58}], "agreement": {"margin": 0.05, "all methods": {"on_each_member's_sign": {"agree": 3, "disagree": 0}, "on_each_pair's_order": {"agree": 3, "disagree": 0}}, "PBE0-D3(BJ) against ωB97M-V": {"on_each_member's_sign": {"agree": 3, "disagree": 0}, "on_each_pair's_order": {"agree": 3, "disagree": 0}, "mean_difference": -0.223, "mean_absolute_difference_as_percent_of_the_mean_size": 6.9, "mean_absolute_difference_in_changes_between_members_as_percent_of_their_mean_size": 16.0}, "r²SCAN-D4 against ωB97M-V": {"on_each_member's_sign": {"agree": 3, "disagree": 0}, "on_each_pair's_order": {"agree": 3, "disagree": 0}, "mean_difference": -0.16, "mean_absolute_difference_as_percent_of_the_mean_size": 6.0, "mean_absolute_difference_in_changes_between_members_as_percent_of_their_mean_size": 24.2}, "B2GP-PLYP-D3(BJ) against ωB97M-V": {"on_each_member's_sign": {"agree": 3, "disagree": 0}, "on_each_pair's_order": {"agree": 3, "disagree": 0}, "mean_difference": 0.147, "mean_absolute_difference_as_percent_of_the_mean_size": 4.5, "mean_absolute_difference_in_changes_between_members_as_percent_of_their_mean_size": 9.5}, "CCSD(T) against ωB97M-V": {"on_each_member's_sign": {"agree": 3, "disagree": 0}, "on_each_pair's_order": {"agree": 3, "disagree": 0}, "mean_difference": 0.08, "mean_absolute_difference_as_percent_of_the_mean_size": 4.1, "mean_absolute_difference_in_changes_between_members_as_percent_of_their_mean_size": 10.8}}}]}